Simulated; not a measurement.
{"formula": "TlPbCoCl5", "space_group": "C2/c", "property": "effective masses", "method": {"name": "r²SCAN+U+rVV10 without spin–orbit coupling or phonons, as the bare bands' conductivity masses, averaged over each edge's carriers at 300 K", "program": "The DFT code and BoltzTraP2 26.3.1"}, "notes": ["A carrier's mass is the harmonic mean over directions.", "The distance to the next band is the least at one k-point, among the states within 0.1 eV of the edge.", "Spin–orbit coupling on its heavy atoms can change the masses markedly.", "The moments are held in their order, which a real crystal may have lost at 300 K. Another order, even of nearly the same energy, can halve or double a heavy mass.", "Values are capped at 50 mₑ. A heavier mass is only rough, and the interpolation's noise can make it far too light.", "These masses can depend strongly on the U, and with the same U two codes differed by a quarter in one of our tests. Real carriers in such a crystal may hop as small polarons, which are left out.", "Coordinates of k are in the reciprocal axes of the conventional cell.", "The remaining notes are on the crystal's structure and ground state.", "In our tests on five chlorides and bromides, the gap in r²SCAN with a U was up to 1.5 eV too narrow.", "With spin–orbit coupling a gap in r²SCAN+U+rVV10 is usually too narrow, so it needn't be nearer the real one than the gap without.", "r²SCAN+U+rVV10 can choose the wrong magnetic order, or give one to a crystal that really has none."], "caution": "Some of these results are doubtful; see the notes after them.", "structure": {"cell": {"a": 8.898, "b": 12.265, "c": 9.636, "beta": 113.51}, "sites": [["Tl", "4e", 0, 0.3576, 0.25], ["Pb", "4a", 0, 0, 0], ["Co", "4e", 0, 0.6839, 0.25], ["Cl", "4e", 0, 0.1118, 0.25], ["Cl", "8f", 0.1291, 0.2113, 0.6361], ["Cl", "8f", 0.1689, 0.422, 0.9464]], "relaxed_in": "r²SCAN+U+rVV10 (U = 2.3 eV on Co)", "starting_structure": "a calculated one from the Alexandria database"}, "values": {"electron_mass_mₑ": 26, "electron_masses_by_direction_mₑ": {"along b": 18, "at 4° from a": 19, "at 4° from the normal to the ab plane": "over 50"}, "electron_density_of_states_mass_mₑ": 16, "effective_density_of_conduction_states_at_300_K_per_cm3": 1.7e+21, "conduction_bottom_at": "zone-boundary point k = (0, 1, 0)", "distance_to_the_next_conduction_band_of_its_spin_eV": 0.0, "hole_mass_mₑ": 3.7, "hole_masses_by_direction_mₑ": {"at 6° from c": 2.0, "at 6° from the normal to the bc plane": 5.8, "along b": 7.0}, "hole_density_of_states_mass_mₑ": 5.6, "effective_density_of_valence_states_at_300_K_per_cm3": 3.3e+20, "valence_top_at": "near k = (0.72, 0.04, −0.08)", "distance_to_the_next_valence_band_of_its_spin_eV": 0.0}, "ground_state": {"method": "r²SCAN+U+rVV10", "program": "dft", "energy_above_hull_meV_per_atom": 79, "magnetic_order": "antiferromagnetic"}, "notes_on_the_results": {"notes": ["Electrons, whose edge lies at the zone-boundary point k = (0, 1, 0): 18.2 mₑ along b, 19.0 at 4° from a and 140 at 4° from the normal to the ab plane, with a harmonic mean of 26.1. Their density-of-states mass, with all bands and valleys, is 16.3 mₑ. At the edge's own wavevector, the next band of its spin lies 0.03 eV higher. Among the states within 0.1 eV of the edge, that vertical distance falls to zero."], "on_the_method": {"known_error": "We have no test on magnets or on bands as narrow as its electrons' and holes', whose masses depend strongly on the functional and the U, and whose real carriers often hop as small polarons."}}, "run_times": {"this_property": ["r²SCAN+U+rVV10 single point with band energies, 6 runs (16 atoms, 84 k-points, spin-polarised): from 31 s (bands at 1 k-point) to 5.2 min (bands at 320 k-points) on 16 vCPUs (Intel Xeon), summing to 15 min.", "BoltzTraP2, band interpolation and Boltzmann transport (16 atoms, 14 bands, 298 irreducible k-points): 6 s on 4 vCPUs (AMD EPYC).", "Together these used 4.0 vCPU-hours."]}}